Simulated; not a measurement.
{"formula": "Sc7P3", "space_group": "P6_3mc", "property": "surface energy and work function", "of": {"face": "(0 0 0 1)", "terminations": ["3 Sc, with Sc at 0.37 Å beneath it as cut", "3 P, with 3 Sc at 0.32 Å beneath it as cut"]}, "method": {"name": "r²SCAN on a slab", "program": "dft", "known_error": "In our r²SCAN tests on four faces of Fe and Ni, work functions were 0.25 to 1.0 eV too low, and Fe's mean surface energy matched measurement; other magnets' are untested."}, "notes": ["Those differ slightly, which adds to the error of any difference between the runs, and can by itself fail a check.", "The slab was started in the crystal's magnetic order, and no other was tried at the face.", "The surface stress is rough: in our test on one face of a metal, it went from 0.8 to 1.9 N/m with the mesh and the thickness.", "The slab's two sides differ, so its energy and stress are their means, and any pair of numbers is in the order of the terminations.", "The slab is bare and stoichiometric. A learned potential (PET-OMat) chose its cut and starting positions, from which r²SCAN relaxed it, with its middle held. A reconstruction may have been missed, and no other thickness was tried."], "caution": "The crystal's structure or ground state is in some doubt; see the notes after the results.", "values": {"mean_surface_energy_J_per_m2": 1.33, "work_function_eV": [3.37, 3.58], "mean_tensile_surface_stress_averaged_over_directions_N_per_m": -0.4, "outer_atoms_move_out_from_slab_middle_A": [{"Sc": -0.03}, {"P": -0.4}]}, "structure": {"cell": {"a": 8.97, "c": 5.675}, "sites": [["Sc", "2b", "1/3", "2/3", 0], ["Sc", "6c", 0.1237, 0.8763, 0.1715], ["Sc", "6c", 0.4651, 0.5349, 0.4356], ["P", "6c", 0.1915, 0.8085, 0.728]], "relaxed_in": "r²SCAN", "starting_structure": "a calculated one from the Materials Project", "slab": {"atoms": 40, "thickness_A": 11.3, "surface_cell": {"a": 8.97, "b": 8.97, "gamma": 120.0}}}, "ground_state": {"method": "r²SCAN", "program": "dft", "energy_above_hull_meV_per_atom": 9, "magnetic_order": "ferromagnetic", "kind_of_order_is_decided_in_this_method": false}, "notes_on_the_results": {"notes": ["The cut breaks 25.8 Sc–Sc (3.04 to 3.43 Å) and 17.2 Sc–P (2.69 to 3.03 Å) bonds per nm², besides 4.3 Sc–P (3.33 Å) contacts, for the two new faces together.", "Another cut of this face gives 1.41 J/m², as the mean of its two sides.", "The remaining notes are on the crystal's structure and ground state.", "The magnetic order is undecided, since a rougher run with opposed spins, which are slight within the atomic spheres, ended near or below parallel spins and wasn't followed up. DFT often gives a metal weak moments that the real one lacks, so this one's may not be real."]}, "run_times": {"this_property": ["The learned potential PET-OMat, first guess at the structure, which DFT may not use (20 atoms): 11 s on 4 vCPUs (AMD EPYC).", "The learned potential PET-OMat, screening and relaxations of candidate slabs, 4 runs: from 60 s (at most 152 atoms, 2 faces) to 2.4 min (at most 96 atoms, 9 faces) on 16 vCPUs (Intel Xeon), summing to 5.8 min.", "r²SCAN relaxation in a fixed cell, 4 runs (spin-polarised, cell with vacuum): from 2.2 min (40 atoms, 25 k-points, 6 steps) to 30 min (60 atoms, 25 k-points, 7 steps) on 16 vCPUs (AMD EPYC), summing to 54 min.", "r²SCAN single point, 6 runs (spin-polarised): from 63 s (20 atoms, 588 k-points) to 6.5 min (40 atoms, 70 k-points, cell with vacuum) on 16 vCPUs (AMD EPYC), summing to 24 min.", "r²SCAN single point (80 atoms, 28 k-points, spin-polarised, cell with vacuum): 8.6 min on 32 vCPUs (AMD EPYC).", "r²SCAN relaxation in a fixed cell (80 atoms, 15 k-points, spin-polarised, cell with vacuum, 6 steps): 3.2 h on 16 vCPUs (AMD EPYC).", "r²SCAN single point, 2 runs (60 atoms, 49 k-points, spin-polarised, cell with vacuum): 44 to 77 min each on 16 vCPUs (AMD EPYC).", "Together these used 110 vCPU-hours.", "These runs were for 5 cuts of its faces together."]}}